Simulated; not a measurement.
{"material": "amorphous Nb₄₀Ti₃₄La₂₆ oxide", "family": "optical oxide films and glasses", "design": {"base": "Nb", "second": "La", "second_percent": 26, "third": "Ti", "third_percent": 34, "fourth": null, "fourth_percent": 0}, "nominal_atomic_percent": {"La": 8.47, "Nb": 13.03, "O": 67.43, "Ti": 11.07}, "method": "One cell of this glass, which learned potentials quenched from the melt and DFT then relaxed. One cell's values scatter about the glass's. Springs kept the hot anions from pairing. So fast a quench leaves more disorder than a real glass has, and the composition may really crystallise or unmix. VASP then calculated the cells in r²SCAN+rVV10 at one k-point, without spin. A cell counts as relaxed if no force is over 0.15 eV/Å. A learned potential proposes how the ions follow a strain or a field, and directions in which it slides are pinned. That can leave one cell's modulus a fifth too high. The moduli are Voigt's averages, an upper bound. Neighbours are counted within 1.32 times the cation's usual distance to its three nearest anions, and their means are over the cations. The mean bond length averages each kind of bond's median. The formation energy is from the elements' crystals and molecules, whose runs had their own cutoff and k-meshes, with no correction. The electrons' responses are plain r²SCAN's. The spectrum is of independent electrons on a finer mesh, with the empty bands raised by HSE06's shift. Tauc's line is fitted where α is 30,000 to 200,000 per cm, and no gap is given where it ends well below the cells' lowest transitions. The index is at 633 nm, from ε∞ in a finite field, with that spectrum's dispersion.", "check_against_measurements": {"summary": "Against measurements on dense films and bulk glasses of oxides and oxynitrides, this method's mean error, and its root-mean-square error in a change, were: density 1% low and 5% (45 cases); Young's modulus 18% low and 21% (29 cases); index 1% high and 3% (34 cases); dielectric constant κ 3% low and 37% (76 cases); Tauc gap 13% low and 23% (31 cases, and 1 with no value). Over amorphous materials of all sorts, they were 1% high and 2% for 50 bond lengths, and 1% high and 13% for 53 coordination numbers. No formation energy or thermal conductivity was compared.", "properties": {"density": {"bar": "met", "least_change_taken_as_resolved": "12%"}, "Young's modulus": {"bar": "missed, with an error in a change of 21% (23% among films), against a bar of 11% and 64% for predicting no change", "least_change_taken_as_resolved": "26%"}, "refractive index": {"bar": "missed, with an error in a change of 4.1% among films, against a bar of 3.5% and 19% for predicting no change", "least_change_taken_as_resolved": "7%"}, "dielectric constant κ": {"bar": "missed, with an error in a change of 37% (45% among films), against a bar of 15% and 90% for predicting no change", "least_change_taken_as_resolved": "57%"}, "Tauc gap": {"bar": "missed, with an error in a change of 23%, against a bar of 9% and 39% for predicting no change", "least_change_taken_as_resolved": "26%"}, "mean bond length": {"bar": "missed, with an error in a change of 2.7% among films, against a bar of 2% and 22% for predicting no change", "least_change_taken_as_resolved": "4%"}, "mean coordination number": {"bar": "missed, with an error in a change of 13% (15% among films), against a bar of 10% and 69% for predicting no change", "least_change_taken_as_resolved": "17%"}}}, "atoms_in_the_cell": {"La": 9, "Nb": 13, "O": 68, "Ti": 11}, "density_g_per_cm3": 4.608, "youngs_modulus_gpa": 77.468, "mean_coordination": 6.061, "mean_bond_length_angstrom": 2.158, "formation_energy_ev_per_atom": -3.274, "static_dielectric_constant": 20.044, "refractive_index": 2.1, "tauc_gap_ev": 4.441, "bulk_modulus_gpa": 69.838, "shear_modulus_gpa": 29.453, "electronic_dielectric_constant": 4.219, "hse06_gap_between_levels_at_gamma_ev": 4.559, "failures": [], "structure_from_the_learned_potential": {"cubic_cell_side_angstrom": 11.375, "positions_angstrom": {"La": [[11.35, 2.057, 3.868], [6.978, 6.912, 9.826], [9.699, 9.717, 8.782], [3.715, 8.195, 4.713], [1.2, 10.715, 6.836], [7.613, 8.36, 2.637], [9.559, 5.719, 7.377], [5.993, 3.01, 8.146], [1.507, 6.577, 1.701]], "Nb": [[0.774, 4.802, 9.579], [7.137, 1.05, 4.353], [6.46, 2.47, 0.892], [9.137, 1.813, 6.877], [2.332, 2.647, 6.95], [2.701, 2.814, 0.583], [3.943, 5.51, 7.93], [10.265, 5.533, 3.944], [9.48, 0.928, 0.587], [9.895, 6.975, 0.015], [6.892, 8.827, 6.492], [4.071, 11.072, 10.354], [4.519, 8.616, 0.9]], "O": [[3.336, 10.382, 5.674], [9.056, 10.62, 11.075], [2.54, 5.545, 9.694], [0.326, 6.279, 8.444], [11.152, 8.033, 0.74], [1.38, 1.551, 5.685], [9.716, 9.032, 3.565], [0.548, 10.626, 9.418], [8.677, 5.21, 11.208], [0.577, 4.402, 3.899], [10.977, 8.566, 7.234], [4.93, 8.418, 6.955], [7.376, 9.506, 9.421], [4.904, 8.299, 2.663], [10.298, 0.677, 2.155], [1.397, 8.436, 5.397], [7.666, 7.488, 7.529], [7.7, 10.693, 3.757], [1.176, 3.86, 7.795], [11.305, 10.613, 4.703], [4.666, 9.207, 10.171], [5.521, 5.188, 7.142], [3.795, 10.385, 0.775], [9.6, 3.821, 3.119], [3.571, 10.702, 8.545], [6.837, 4.233, 1.65], [4.615, 2.241, 0.916], [3.064, 7.527, 0.343], [1.579, 1.313, 8.239], [8.653, 9.72, 6.226], [4.431, 7.044, 9.091], [8.26, 7.769, 0.473], [7.438, 0.772, 0.723], [2.81, 3.802, 5.475], [7.785, 4.779, 8.76], [5.148, 4.873, 9.912], [9.565, 7.361, 9.588], [5.755, 0.39, 10.204], [2.737, 6.205, 3.82], [0.081, 5.527, 11.259], [1.796, 8.848, 2.834], [9.253, 6.13, 2.251], [7.245, 2.007, 6.134], [6.787, 2.964, 10.529], [2.642, 0.963, 10.842], [1.456, 3.127, 10.545], [8.931, 2.844, 0.567], [7.085, 2.084, 2.898], [0.185, 5.998, 5.833], [8.957, 5.931, 5.114], [6.531, 8.192, 4.839], [6.414, 9.527, 0.836], [10.735, 1.368, 10.665], [10.293, 4.082, 9.265], [2.208, 8.485, 7.985], [5.477, 6.93, 0.269], [1.701, 2.411, 1.982], [5.31, 0.689, 4.529], [9.204, 1.015, 4.89], [10.223, 0.371, 7.368], [3.187, 4.664, 0.777], [11.34, 7.034, 3.437], [3.686, 3.657, 8.196], [8.379, 2.193, 8.6], [4.117, 1.603, 6.977], [2.76, 6.265, 6.596], [6.2, 10.677, 6.747], [10.02, 3.287, 6.351]], "Ti": [[8.618, 4.451, 1.618], [0.972, 0.894, 9.862], [7.148, 10.496, 10.893], [1.848, 5.262, 5.034], [0.936, 7.419, 7.03], [4.664, 0.088, 6.145], [0.405, 8.851, 3.874], [3.914, 8.771, 8.421], [4.07, 5.862, 10.889], [9.42, 10.417, 4.71], [8.655, 3.702, 9.931]]}}, "structure_relaxed_by_dft": {"cubic_cell_side_angstrom": 11.364, "positions_angstrom": {"La": [[0.002, 2.0, 3.856], [6.975, 6.874, 9.842], [9.667, 9.67, 8.762], [3.717, 8.172, 4.728], [1.22, 10.695, 6.843], [7.559, 8.426, 2.648], [9.529, 5.749, 7.368], [6.002, 2.997, 8.143], [1.489, 6.563, 1.707]], "Nb": [[0.762, 4.791, 9.569], [7.154, 1.086, 4.331], [6.459, 2.499, 0.883], [9.148, 1.81, 6.87], [2.37, 2.629, 6.964], [2.684, 2.828, 0.595], [3.883, 5.461, 7.951], [10.317, 5.5, 3.967], [9.443, 0.889, 0.584], [9.88, 6.963, 0.071], [6.869, 8.815, 6.518], [4.032, 11.087, 10.33], [4.475, 8.65, 0.909]], "O": [[3.345, 10.375, 5.63], [9.002, 10.585, 11.018], [2.539, 5.528, 9.697], [0.312, 6.268, 8.426], [11.115, 8.057, 0.775], [1.434, 1.562, 5.672], [9.686, 9.012, 3.601], [0.54, 10.594, 9.395], [8.693, 5.161, 11.181], [0.626, 4.352, 3.924], [10.914, 8.507, 7.2], [4.928, 8.461, 6.996], [7.315, 9.498, 9.333], [4.908, 8.345, 2.673], [10.267, 0.616, 2.149], [1.392, 8.433, 5.393], [7.652, 7.455, 7.523], [7.696, 10.699, 3.757], [1.266, 3.917, 7.774], [11.301, 10.61, 4.705], [4.628, 9.217, 10.172], [5.469, 5.182, 7.163], [3.763, 10.415, 0.778], [9.617, 3.783, 3.15], [3.479, 10.683, 8.555], [6.859, 4.254, 1.629], [4.608, 2.262, 0.872], [3.035, 7.543, 0.353], [1.536, 1.341, 8.234], [8.616, 9.723, 6.255], [4.382, 7.026, 9.08], [8.207, 7.703, 0.53], [7.407, 0.773, 0.672], [2.923, 3.811, 5.53], [7.794, 4.764, 8.732], [5.154, 4.89, 9.926], [9.525, 7.352, 9.614], [5.719, 0.413, 10.123], [2.744, 6.186, 3.824], [0.082, 5.558, 11.239], [1.826, 8.833, 2.843], [9.424, 6.053, 2.17], [7.257, 2.029, 6.12], [6.802, 2.98, 10.506], [2.605, 0.981, 10.824], [1.429, 3.147, 10.553], [8.932, 2.812, 0.577], [7.159, 2.094, 2.847], [0.199, 5.972, 5.805], [8.959, 5.905, 5.078], [6.523, 8.184, 4.86], [6.386, 9.526, 0.788], [10.693, 1.345, 10.645], [10.311, 4.058, 9.23], [2.168, 8.479, 7.977], [5.438, 6.959, 0.272], [1.687, 2.399, 1.993], [5.31, 0.778, 4.452], [9.207, 1.012, 4.888], [10.237, 0.356, 7.333], [3.154, 4.683, 0.796], [11.347, 7.043, 3.464], [3.716, 3.592, 8.279], [8.393, 2.161, 8.604], [4.124, 1.573, 6.991], [2.753, 6.294, 6.585], [6.185, 10.703, 6.668], [10.028, 3.294, 6.36]], "Ti": [[8.666, 4.401, 1.629], [0.94, 0.873, 9.85], [7.101, 10.496, 10.819], [1.902, 5.225, 5.054], [0.926, 7.394, 7.013], [4.672, 0.122, 6.048], [0.418, 8.853, 3.868], [3.874, 8.759, 8.443], [4.064, 5.876, 10.898], [9.413, 10.401, 4.741], [8.665, 3.691, 9.912]]}}, "run_times": ["melt and quench on the learned potential PET-MAD-S 1.6 (with VASP's single points, to correct its pressure), 6 runs (101 to 104 atoms): 6,020 to 7,643 s each on 4 vCPUs (AMD EPYC, Intel Xeon).", "r²SCAN+rVV10 relaxation in VASP, 6 runs (101 to 104 atoms): 490 to 1,703 s each on 16 vCPUs (AMD EPYC, Intel Xeon).", "r²SCAN response to a field in VASP, 4 runs (101 to 104 atoms): 2,447 to 5,023 s each on 16 vCPUs (AMD EPYC, Intel Xeon).", "r²SCAN+rVV10 force constants in VASP, 4 runs (101 to 104 atoms): 728 to 1,877 s each on 16 vCPUs (AMD EPYC, Intel Xeon).", "r²SCAN+rVV10 elastic constants in VASP, 6 runs (101 to 104 atoms): 1,344 to 1,886 s each on 16 vCPUs (AMD EPYC, Intel Xeon).", "HSE06 levels in VASP, 4 runs (101 to 104 atoms): 437 to 588 s each on 16 vCPUs (AMD EPYC, Intel Xeon).", "r²SCAN optical spectrum in VASP, 4 runs (101 to 104 atoms): 830 to 1,570 s each on 16 vCPUs (AMD EPYC, Intel Xeon).", "r²SCAN response to a field in VASP (again, by damped steps, as the Born charges had missed their sum rule), 2 runs (101 to 102 atoms): 3,202 to 7,106 s each on 16 vCPUs (AMD EPYC, Intel Xeon)."]}